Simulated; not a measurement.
{"formula": "CrFe7", "space_group": "Fm-3m", "property": "electric field gradients and quadrupole couplings", "method": {"name": "r²SCAN", "program": "dft", "known_error": "In our tests on 74 crystals, none a known magnet or with a U, 83 quadrupole couplings lay typically 10% from the measured ones, but small ones can be far off, and in four salts with nearly degenerate d orbitals Fe's Mössbauer splittings were mostly 1.6 to 3 times too large."}, "notes": ["The gradients are for atoms at rest. Vzz is the tensor's principal value of largest size. A site's number counts its element's sites in the structure's order.", "The gradients are those of the magnetic state, whose order, uneven filling of the orbitals or slight distortion can give a site a gradient or an asymmetry that the structure's symmetry forbids. Where it makes a site's atoms differ, the largest is given.", "The remaining notes are on the crystal's structure and ground state.", "r²SCAN puts the magnetic metals Cr, Fe and Co too low in energy beside many of their compounds, so one that has been made can seem unstable, most of all where that element is among its competing phases.", "r²SCAN can give a metal moments that are too large, or that the real one lacks, and can choose the wrong order."], "caution": "Some of these results are doubtful; see the notes after them.", "values": {"sites": {"Cr": {"Vzz_1e21_V_per_m2": 0.0}, "Fe1": {"Vzz_1e21_V_per_m2": 0.0}, "Fe2": {"Vzz_1e21_V_per_m2": 2.31, "asymmetry": 0.99}}}, "structure": {"cell": {"a": 7.3}, "sites": [["Cr", "4a", 0, 0, 0], ["Fe", "4b", 0.5, 0.5, 0.5], ["Fe", "24d", 0, 0.25, 0.25]], "relaxed_in": "r²SCAN", "starting_structure": "a calculated one from the Alexandria database"}, "ground_state": {"method": "r²SCAN", "program": "dft", "energy_above_hull_meV_per_atom": 160, "magnetic_order": "ferrimagnetic"}, "notes_on_the_results": {"notes": ["By Löwdin's projections, Fe2's d orbitals hold 6.75 electrons, and dxy + dx²−y² − (dxz + dyz)/2 − dz² is +0.02, with z along the axis of Vzz. These counts move charge from anions to cations, so they compare only between sites with like neighbours, and to about 0.03 electron. A positive imbalance makes Vzz more positive, but uneven p orbitals, which aren't counted, often outweigh it.", "Where the asymmetry is near 1, Vzz's sign and axis say little.", "The remaining notes are on the crystal's structure and ground state.", "Another structure of this formula, one from Alexandria in space group I4/mmm, lies 129 meV per atom below the crystal."]}, "run_times": {"this_property": ["r²SCAN single point with electric field gradients (8 atoms, 16×16×16 k-mesh, spin-polarised): 35 s on 16 vCPUs (Intel Xeon).", "r²SCAN single point with electric field gradients (8 atoms, 2,000 k-points, spin-polarised): 82 s on 4 vCPUs (Intel Xeon).", "r²SCAN single point (8 atoms, 1,024 k-points, spin-polarised): 61 s on 4 vCPUs (Intel Xeon).", "Together these used 19 vCPU-minutes."]}}